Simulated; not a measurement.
{"formula": "VNi12Si3", "space_group": "P4/mmm", "property": "electric field gradients and quadrupole couplings", "method": {"name": "r²SCAN", "program": "our DFT code", "known_error": "In our tests on 74 crystals, none a known magnet or with a U, 83 quadrupole couplings lay typically 10% from the measured ones, but small ones can be far off, and in four salts with nearly degenerate d orbitals Fe's Mössbauer splittings were mostly 1.6 to 3 times too large."}, "notes": ["The gradients are for atoms at rest. Vzz is the tensor's principal value of largest size. A coupling is the size of eQVzz/h, for the isotope's tabulated quadrupole moment Q (Stone, IAEA, INDC(NDS)-0833, 2021). A site's number counts its element's sites in the structure's order.", "The gradients are those of the magnetic state, whose order, uneven filling of the orbitals or slight distortion can give a site a gradient or an asymmetry that the structure's symmetry forbids. Where it makes a site's atoms differ, the largest is given. An NQR line leaves out the hyperfine field of that order, which would split it."], "caution": "Some of these results are doubtful; see the notes after them.", "values": {"sites": {"V": {"Vzz_1e21_V_per_m2": 2.03, "asymmetry": 0.0, "Vzz_axis": "along c", "isotope": "51V", "quadrupole_coupling_size_MHz": 2.55, "highest_NQR_line_MHz": 0.547}, "Ni1": {"Vzz_1e21_V_per_m2": -4.01, "asymmetry": 0.0, "isotope": "61Ni", "quadrupole_coupling_size_MHz": 15.7, "highest_NQR_line_MHz": 7.86}, "Ni2": {"Vzz_1e21_V_per_m2": -5.37, "asymmetry": 0.0, "isotope": "61Ni", "quadrupole_coupling_size_MHz": 21.0, "highest_NQR_line_MHz": 10.5}, "Ni3": {"Vzz_1e21_V_per_m2": -4.8, "asymmetry": 0.0, "isotope": "61Ni", "quadrupole_coupling_size_MHz": 18.8, "highest_NQR_line_MHz": 9.39}, "Ni4": {"Vzz_1e21_V_per_m2": -4.47, "asymmetry": 0.21, "isotope": "61Ni", "quadrupole_coupling_size_MHz": 17.5, "highest_NQR_line_MHz": 8.83}, "Ni5": {"Vzz_1e21_V_per_m2": -5.16, "asymmetry": 0.01, "isotope": "61Ni", "quadrupole_coupling_size_MHz": 20.2, "highest_NQR_line_MHz": 10.1}, "Si1": {"Vzz_1e21_V_per_m2": 0.03}, "Si2": {"Vzz_1e21_V_per_m2": 0.16, "asymmetry": 0.0}}}, "structure": {"cell": {"a": 3.48, "c": 13.891}, "sites": [["V", "1a", 0, 0, 0], ["Ni", "1c", 0.5, 0.5, 0], ["Ni", "1d", 0.5, 0.5, 0.5], ["Ni", "2h", 0.5, 0.5, 0.2509], ["Ni", "4i", 0, 0.5, 0.1261], ["Ni", "4i", 0, 0.5, 0.3755], ["Si", "1b", 0, 0, 0.5], ["Si", "2g", 0, 0, 0.2538]], "relaxed_in": "r²SCAN", "starting_structure": "a calculated one from the Alexandria database"}, "ground_state": {"method": "r²SCAN", "program": "our DFT code", "energy_above_hull_meV_per_atom": 5, "magnetic_order": "ferromagnetic", "kind_of_order_is_decided_in_this_method": false}, "notes_on_the_results": {"notes": ["By Löwdin's projections, V's d orbitals hold 3.95 electrons, and dxy + dx²−y² − (dxz + dyz)/2 − dz² is +0.15, with z along the axis of Vzz. These counts move charge from anions to cations, so they compare only between sites with like neighbours, and to about 0.03 electron. A positive imbalance makes Vzz more positive, but uneven p orbitals, which aren't counted, often outweigh it.", "The gradient at Ni1, Ni2, Ni3, Ni4 and Ni5 is less sure than the known error says. In our repeats of gradients over 0.3 × 10²¹ V/m² that passed our other checks, our DFT code's and VASP's sizes differed by over a quarter at 17 of 48 sites of Ni and 12 of 44 of Ir, against 4% of all others.", "At Ni1, Ni2, Ni3, Ni4, Ni5, Si1 and Si2, a coarser mesh of k-points may change the gradient by up to a quarter, or by 0.04 × 10²¹ V/m² where it is small.", "At Si1 the asymmetry comes out as 0.00. Only Vzz is given as a value, and it shows only that the gradient is near zero, since in a metal so small a one may be mostly the k-mesh's noise.", "The remaining notes are on the crystal's structure and ground state.", "The magnetic order is undecided, since the lowest states are too close to rank with confidence. DFT often gives a metal weak moments that the real one lacks, so this one's may not be real."]}, "run_times": {"this_property": ["Our DFT code, r²SCAN single point with electric field gradients, 2 runs (16 atoms, spin-polarised): 52 s (512 k-points) and 1.7 min (1,176 k-points) on 16 vCPUs (AMD EPYC).", "Our DFT code, r²SCAN single point (16 atoms, 1,350 k-points, spin-polarised): 99 s on 16 vCPUs (AMD EPYC).", "Together these used 68 vCPU-minutes."]}}